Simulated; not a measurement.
{"formula": "FeCoRh4Ga2", "space_group": "P4/mmm", "property": "optical response and colour of a metal", "method": {"name": "r²SCAN", "program": "dft", "known_error": "In our tests on 21 metals, its reflectance near 633 nm missed the measured one by 4 percentage points in the median, but by 19 to 28 in copper, TiN and AuAl₂, and in an earlier test by 38 in VN."}, "notes": ["The spectrum is that of independent particles, without local fields or spin–orbit coupling. The free electrons' damping isn't calculated, but taken as 0.1 eV. The transitions between bands are smeared by 0.1 eV, and their lifetimes, which would smooth peaks and dips, are left out.", "A reflectance is a flat surface's at normal incidence, and the colour is that of its mirror reflection in daylight. They and ε are means over polarisations. The film is free-standing and has that mean ε, and the sunlight is AM1.5G. The sphere is far smaller than the wavelength, and a value for a range is a mean over photon energy. The dip is the lowest clear local minimum from 390 to 750 nm, and its place is only rough.", "These are the figures of the magnetic order that is given, and can change much with that order. The plasma energy and colour can be far off if the moments are false.", "The lowest plasmon is taken as the first energy at which ε₁ rises through zero with an ε₂ under 2, or under 5 if that zero is sharp. The strongest peak of energy loss can lie far higher. Over 8 eV ε₁ often grazes zero, so the plasmon can be many eV wide, and another zero could have counted. Its energy hasn't been tested against measurement.", "The remaining notes are on the crystal's structure and ground state.", "r²SCAN can give a metal moments that are too large, or that the real one lacks, and can choose the wrong order."], "values": {"unscreened_plasma_energy_of_free_electrons_eV": 4.16, "polarisation_of_plasmon_and_onset": "none, as they are those of the mean ε", "lowest_plasmon_eV": 17.03, "interband_onset_eV": null, "reflectance_percent": {"450 nm": 54, "550 nm": 53, "633 nm": 53, "650 nm": 54}, "permittivity_at_633_nm": {"ε1": 6.0, "ε2": 24}, "dip_in_reflectance": {"wavelength_nm": 620, "reflectance_percent": 53}, "interband_ε2": {"0.5 eV": 5.5, "0.75 eV": 14, "1 eV": 25, "1.25 eV": 28, "1.5 eV": 33, "2 eV": 24, "3 eV": 22, "5 eV": 6.5}, "colour_CIELAB": {"L*": 78, "a*": 0, "b*": -1, "C*": 1}, "sunlight_absorbed_by_an_opaque_piece_percent": 45, "daylight_through_a_10_nm_film_percent": 18, "width_of_hyperbolic_range_eV": 0.0, "absorption_of_a_small_sphere_in_water_um2_per_um3": {"400 to 700 nm": 11, "700 to 1350 nm": 3.6}, "mean_interband_ε2_from_800_to_2500_nm": 22}, "structure": {"cell": {"a": 4.216, "c": 5.958}, "sites": [["Fe", "1a", 0, 0, 0], ["Co", "1d", 0.5, 0.5, 0.5], ["Rh", "4i", 0, 0.5, 0.2486], ["Ga", "1b", 0, 0, 0.5], ["Ga", "1c", 0.5, 0.5, 0]], "relaxed_in": "r²SCAN", "starting_structure": "a calculated one from the Open Quantum Materials Database"}, "ground_state": {"method": "r²SCAN", "program": "dft", "energy_above_hull_meV_per_atom": 0, "magnetic_order": "ferromagnetic"}, "notes_on_the_results": {"notes": ["The mean ε₁ first rises through zero at 0.65 eV, but with an ε₂ of 16 that is too damped to count as a plasmon. The lowest zero that is sharp, or has little loss, is the plasmon at 17.03 eV.", "Up to 8 eV, the mean ε₂ of the transitions between bands has a local peak of 33 at 1.5 eV. It is already over 1 at 0.3 eV, the lowest energy that is looked at, so no onset is given. A clear window, in which it stays under 1 just above the plasmon, is looked for only where the plasmon lies under 5 eV.", "The absorption of a small sphere of it in water has no strong, clear peak between 0.5 and 5 eV, but rises to 78 μm² per μm³ by 5 eV. The sphere's plasmon needs ε₁ near −3.5 and a small ε₂.", "From 5.88 eV to 6.00 eV, ε₁ is negative for one polarisation and positive for another, and that is the widest of several such stretches. But to count as hyperbolic it has to be larger in size than ε₂ in both, and no such range is 0.05 eV wide. Within that stretch it comes nearest at 5.96 eV, where ε is −0.14 + 6.1i across c and 0.06 + 6.0i along c."]}, "run_times": {"this_property": ["r²SCAN single point with independent-particle optics (8 atoms, 810 k-points, 405-point k-mesh for the optics, 134 bands, k·p interpolation between the k-points, spin-polarised): 3.0 min on 4 vCPUs (AMD EPYC)."]}}